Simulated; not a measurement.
{"formula": "CuOsO4", "space_group": "P2/c", "property": "band gap", "method": {"name": "HSE06, without phonons or spin–orbit coupling", "program": "dft", "known_error": "In our one test on a magnet of a 4d or 5d metal HSE06's gap was about 2 eV wider than the measured one, and in 44 magnetic insulators of 3d metals it missed by 0.7 eV on average."}, "notes": ["The least direct gap is taken within one spin.", "HSE06's band edges were sought on its k-mesh, at points where the ground state's bands lie at or near their edges, and where its own levels pointed to a narrower gap. So a place that symmetry doesn't fix is usually taken from those bands, and is only rough.", "HSE06 with spin–orbit coupling isn't set up here for magnets.", "Spin–orbit coupling, which is left out, may change this gap.", "An atomic sphere holds only a third to three quarters of a 4d or 5d ion's spin.", "Coordinates of k are in the reciprocal axes of the conventional cell.", "The remaining notes are on the crystal's structure and ground state.", "r²SCAN binds monovalent Cu in oxides too weakly against divalent Cu and the metal, by about 0.1 eV for each Cu atom in our test against measurement. So it makes Cu₂O unstable against CuO and Cu, though the real one is stable.", "Without a U, r²SCAN can turn an insulating oxide or halide with moments into a metal.", "The magnetic orders were compared without spin–orbit coupling, which is strong on Os, and can change which is lowest.", "r²SCAN can give a metal moments that are too large, or that the real one lacks, and can choose the wrong order."], "caution": "Some of these results are doubtful; see the notes after them.", "values": {"band_gap_eV": 0.06, "gap_type": "indirect, but nearly direct", "valence_top_at": "Γ", "conduction_bottom_at": "near k = (0, 0.33, 0)", "least_direct_gap_eV": 0.09, "least_direct_gap_at": "Γ", "band_gap_with_spin_orbit_eV": null, "sizes_of_the_largest_moments_within_atomic_spheres_μB": {"Os": 0.77, "Cu": 0.71}}, "structure": {"cell": {"a": 4.534, "b": 5.586, "c": 4.966, "beta": 92.43}, "sites": [["Cu", "2e", 0, 0.1637, 0.25], ["Os", "2f", 0.5, 0.6666, 0.25], ["O", "4g", 0.2374, 0.1269, 0.5967], ["O", "4g", 0.2797, 0.3906, 0.0672]], "relaxed_in": "r²SCAN", "starting_structure": "a calculated one, made by putting other elements into a structure from the Materials Project or the Crystallography Open Database and relaxing it with the learned potential PET-OMat"}, "ground_state": {"method": "r²SCAN", "program": "dft", "energy_above_hull_meV_per_atom": 16, "band_gap_eV": 0.0, "band_gap_with_spin_orbit_eV": 0.0, "magnetic_order": "ferrimagnetic"}, "notes_on_the_results": {"notes": ["Both edges belong to the majority spin.", "HSE06 can hold up moments and open a false gap in a compound of a 4d or 5d metal that is really a metal, as many ruthenates and molybdates are.", "The remaining notes are on the crystal's structure and ground state.", "Spin–orbit coupling takes the ground state's density of states at the Fermi level from 0.31 to 0.43 per eV per atom."]}, "run_times": {"this_property": ["HSE06 single point with band energies, 3 runs (12 atoms, 126 k-points, spin-polarised): from 77 s (bands at 5 k-points) to 2.3 min (bands at 19 k-points) on 16 vCPUs (Intel Xeon), summing to 5.4 min.", "PBEsol+U single point, 6 runs (12 atoms, 24 k-points, spin-polarised): 7 to 15 s each on 4 vCPUs, summing to 59 s.", "PBEsol+U search for the lowest filling of the orbitals (12 atoms, 24 k-points, spin-polarised, light settings): 16 s on 4 vCPUs (Intel Xeon).", "Together these used 91 vCPU-minutes."]}}